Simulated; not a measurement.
{"formula": "LiCdNp2O8", "space_group": "C2/m", "property": "relaxed structure and formation energy", "method": {"name": "r²SCAN", "program": "dft", "known_error": "On compounds of Pa to Cm in our tests, with or without rVV10, it missed over 50 measured formation enthalpies by 0.07 to 0.08 eV per atom and 147 volumes by 2.2% on average."}, "notes": ["A learned potential took the relaxation's first steps, and DFT finished it. No distortion of lower symmetry was looked for, except any that an order of spins or orbitals brings, so the crystal may be unstable against one.", "The values with spin–orbit coupling rest on a further run, with no atom moved and the spins started along c. All the others leave it out. With Pa to Cm we haven't tested the coupling's effect on the formation energy against measurement, and it can differ much between functionals and between programs.", "The hull is built from a list of measured and predicted phases of these elements, in the same method. Most of those were relaxed by a learned potential and then loosely by DFT, which in a few left the potential's cell as it was.", "In our tests the cohesive energies of Th to Cm missed by up to 1 eV per atom.", "The states at the Fermi level are averaged over about 0.1 eV.", "A label such as O1 counts that element's sites, in the structure's order.", "The formation energy is relative to bcc Li, hcp Cd, α-Np and O₂ molecules.", "Our list of phases has no other structure of this formula, so none was compared.", "A partly filled 5f shell has several states in r²SCAN, and a calculation can end in one that is up to 0.1 eV per atom above the lowest, with another gap and another ranking of the magnetic orders.", "The moments on neptunium are the spins alone, without the orbital moment, which opposes the spin and is usually as large or larger. The real moments on neptunium, and their order, may be quite different, or they may vanish.", "Neptunium has no stable isotope, so this crystal is radioactive.", "r²SCAN can give a metal moments that are too large, or that the real one lacks, and can choose the wrong order."], "caution": "Some of these results are doubtful; see the notes after them.", "structure": {"cell": {"a": 6.919, "b": 6.651, "c": 6.955, "beta": 92.33}, "sites": [["Li", "2a", 0, 0, 0], ["Cd", "2c", 0, 0, 0.5], ["Np", "4i", 0.4987, 0, 0.2453], ["O", "4i", 0.3166, 0, 0.0123], ["O", "4i", 0.3183, 0, 0.5114], ["O", "8j", -0.0003, 0.2189, 0.757]], "relaxed_in": "r²SCAN", "before_relaxation": {"source": "a calculated one from the Alexandria database", "space_group": "C2/m", "cell": {"a": 7.062, "b": 6.778, "c": 6.959, "beta": 91.26}, "sites": [["Li", "2a", 0, 0, 0], ["Cd", "2c", 0, 0, 0.5], ["Np", "4i", 0.4993, 0, 0.2461], ["O", "4i", 0.321, 0, 0.008], ["O", "4i", 0.321, 0, 0.5076], ["O", "8j", 0, 0.2196, 0.7565]]}}, "values": {"formation_energy_eV_per_atom": -2.495, "energy_above_hull_meV_per_atom": 51, "cohesive_energy_eV_per_atom": 5.34, "band_gap_eV": 0.0, "states_at_fermi_level_per_eV_per_atom": 0.57, "unenhanced_sommerfeld_coefficient_mJ_per_K2_per_mol_of_atoms": 1.35, "density_g_per_cm3": 7.49, "volume_Å3_per_atom": 13.32, "magnetic_order": "ferromagnetic", "kind_of_order_is_decided_in_this_method": false, "net_moment_μB_per_formula_unit": 1.0, "formation_energy_with_spin_orbit_eV_per_atom": -2.542, "band_gap_with_spin_orbit_eV": 0.0, "states_at_fermi_level_with_spin_orbit_per_eV_per_atom": 0.62, "dimensions_of_bonding": 3, "is_polar": false, "nearest_neighbours_Å": {"Np–O": 1.87, "Li–O": 2.19, "Cd–O": 2.2}, "neighbours": {"Li": "6 O (2 at 2.19 and 4 at 2.23 Å) [LiO₆ octahedron, angles 81 to 99°]", "Cd": "6 O (2 at 2.20 and 4 at 2.31 Å) [CdO₆ octahedron, angles 78 to 102°]", "Np": "6 O at 1.87 to 2.27 Å [NpO₆ octahedron, uneven bonds, angles 71 to 108°]", "O1": "2 Np at 2.01 and 2.24 Å and 1 Li at 2.19 Å", "O2": "2 Np at 2.07 and 2.27 Å and 1 Cd at 2.20 Å", "O3": "1 Np at 1.87 Å, 1 Li at 2.23 Å and 1 Cd at 2.31 Å"}, "shortest_distances_of_other_pairs_Å": {"Np–Np": 3.41, "Li–Cd": 3.48, "Li–Np": 3.74, "Cd–Np": 3.77}, "lowest_mixture_of_other_formulas": [{"formula": "CdNpO4", "space_group": "Cmmm", "share_of_atoms": 0.5, "formation_energy_eV_per_atom": -2.478, "structure_is_by_analogy": true}, {"formula": "Li2NpO4", "space_group": "Pnma", "share_of_atoms": 0.292, "formation_energy_eV_per_atom": -2.779, "structure_is_by_analogy": true}, {"formula": "NpO3", "space_group": "I4/mcm", "share_of_atoms": 0.167, "formation_energy_eV_per_atom": -2.971, "structure_is_by_analogy": true}, {"formula": "O2", "space_group": "C2/m", "share_of_atoms": 0.042, "formation_energy_eV_per_atom": -0.028, "structure_is_from": "the Materials Project"}], "energy_above_that_mixture_meV_per_atom": 51}, "notes_on_the_results": {"notes": ["Through its 6 O, Li shares edges with 2 Cd, and corners with 8 Np. Through its 6 O, Cd shares edges with 2 Li, and corners with 8 Np. Through its 6 O, Np shares edges with 2 Np, and corners with 4 Li and 4 Cd.", "The magnetic order is undecided, since the lowest states are too close to rank with confidence.", "Any gap is under 0.05 eV. Its Fermi level lies about 0.2 eV above a gap of about 0.6 eV, with 1 electron between them for every 12 atoms, and about 0.1 eV below a gap of about 0.8 eV, with 1 hole between them for every 12 atoms. r²SCAN puts the filled 5f levels of neptunium too high and the empty ones too low, which can close a gap, and then makes its magnetic order unreliable. Such salts are usually insulators, so the real crystal may well have a gap."]}, "run_times": {"relaxation_and_ground_state": ["The learned potential PET-OMat, first guess at the structure, which DFT may not use (12 atoms): 8 s on 4 vCPUs (Intel Xeon).", "r²SCAN single point, 2 runs (12 atoms): 35 s (192 k-points, light settings) and 38 s (64 k-points, spin-polarised) on 4 vCPUs (Intel Xeon).", "r²SCAN single point, 29 runs (spin-polarised): from 10 s (24 atoms, 98 k-points, light settings) to 4.6 min (24 atoms, 96 k-points, light settings) on 16 vCPUs, summing to 25 min.", "r²SCAN relaxation (12 atoms, 256 k-points, spin-polarised, 15 steps): 1.9 min on 16 vCPUs (AMD EPYC).", "r²SCAN single point with band energies, 2 runs (12 atoms, 576 k-points, spin-polarised): 37 s (bands at 392 k-points) and 56 s (bands at 16 k-points) on 16 vCPUs.", "r²SCAN single point with density of states (12 atoms, 108 k-points, 864-point k-mesh for the density of states, spin-polarised): 13 s on 16 vCPUs (AMD EPYC).", "r²SCAN+SOC single point with density of states (12 atoms, 108 k-points, 864-point k-mesh for the density of states): 4.2 min on 16 vCPUs (Intel Xeon).", "Together these used 8.9 vCPU-hours."]}}